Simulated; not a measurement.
{"formula": "K2Mg2Si2O7", "space_group": "P-31m", "property": "spin–orbit splittings at the band edges", "method": {"name": "r²SCAN with spin–orbit coupling", "program": "dft", "known_error": "In our tests on 11 semiconductors with no atom heavier than tellurium, r²SCAN's split-off energies were typically 5% under the measured ones (in Carrier and Wei, arXiv:cond-mat/0403409), while its gaps are usually too narrow, and its spin splittings have had only one test against measurement (Sakano et al., arXiv:1205.3005)."}, "notes": ["The bands, and so the gap, were made self-consistent with spin–orbit coupling, with no atom moved.", "The crystal has an inversion, which with time reversal keeps every level twofold, so no band's spins are split.", "Coordinates of k are in the reciprocal axes of the conventional cell.", "The remaining notes are on the crystal's structure and ground state.", "The gap in r²SCAN is typically 20 to 30% too narrow, by our tests."], "values": {"r²SCAN_gap_without_the_coupling_eV": 6.06, "r²SCAN_gap_with_the_coupling_eV": 6.05, "valence_top_at": "near k = (0.65, −0.31, 0.35)", "conduction_bottom_at": "Γ", "valence_spin_splitting_meV": 0, "valence_spin_splitting_coefficient_α_eV_Å": 0, "conduction_spin_splitting_meV": 0, "conduction_spin_splitting_coefficient_α_eV_Å": 0}, "structure": {"cell": {"a": 5.08, "c": 6.591}, "sites": [["K", "2c", "1/3", "2/3", 0], ["Mg", "2d", "1/3", "2/3", 0.5], ["Si", "2e", 0, 0, 0.2574], ["O", "1a", 0, 0, 0], ["O", "6k", 0.3106, 0, 0.319]], "relaxed_in": "r²SCAN", "starting_structure": "a calculated one from the Materials Project"}, "ground_state": {"method": "r²SCAN", "program": "dft", "energy_above_hull_meV_per_atom": 12, "magnetic_order": "none"}, "notes_on_the_results": {"notes": ["Without the coupling, neither edge is a threefold level that lies clear of the other bands, so no split-off energy is given."]}, "run_times": {"this_property": ["r²SCAN+SOC single point with band energies (13 atoms, 81 k-points, with a search for the band edges over many further k-points): 7 s on 16 vCPUs (AMD EPYC)."]}}